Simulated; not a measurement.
{"material": "amorphous As₂₆Se₇₄", "family": "infrared chalcogenide glasses", "design": {"base": "Se", "second": "As", "second_percent": 26, "third": null, "third_percent": 0, "fourth": null, "fourth_percent": 0}, "nominal_atomic_percent": {"As": 26.0, "Se": 74.0}, "method": "A learned potential (a NEP) cooled 6 melts of about 100 atoms (starting temperature 1200 K) at 0.7 K/ps, under 0.3 GPa, and another, PET-MAD, annealed them. r²SCAN+rVV10 then relaxed each glass's atoms and volume at 0 K. The melts were cooled under a load, which was chosen to bring six trial glasses near their measured densities. So fast a quench leaves more disorder than a real glass has, and the composition may really crystallise or unmix. The cells were relaxed in r²SCAN+rVV10 at one k-point, without spin, first by VASP and then more tightly by our DFT code, which moved a cell's atoms by up to 1.78 Å. The density, the neighbours, the spectrum and HSE06's levels are our DFT code's, of the cells as it left them. The moduli, the formation energy and any dielectric constant are VASP's, of the cells as VASP had left them. A cell counts as relaxed if no force is over 0.15 eV/Å. A learned potential proposes how the ions follow a strain or a field, and directions in which it slides are pinned. That can leave one cell's modulus a fifth too high. The moduli are Voigt's averages, an upper bound. Neighbours are counted within 0.4 Å of the sum of their covalent radii but not across four-membered rings, and their means are over the atoms. The mean bond length averages each kind of bond's median. The formation energy is from the elements' crystals and molecules, whose runs had their own cutoff and k-meshes, with no correction. The electrons' responses are plain r²SCAN's. The spectrum is our DFT code's, of independent electrons on a 2×2×2 mesh, with the empty bands raised by HSE06's shift. Tauc's line is fitted where α is 100,000 to 400,000 per cm. The index is at 1550 nm, from that spectrum alone. The index leaves out the defects' absorption, below the Tauc gap or under 0.25 eV in r²SCAN. From that cut up to the foot of the range of Tauc's fit, or to 0.2 eV above the cut if that is higher, ε₂ is capped by a curve of Tauc's form, (1 − cut/E)², which is scaled to meet the spectrum there, so that ε₂ falls to zero with no step. That shape is a choice. The index's standard error holds the cut and the cap still. A nearly gapless cell's index can be a fifth from the others'. In plain r²SCAN the mean gap of the cells is 1.04 eV at Γ, but 0.95 eV on the spectrum's mesh, so a gap at Γ can overstate a cell's band gap.", "check_against_measurements": {"summary": "Against measurements on chalcogenide films and glasses, this method's mean error, and its root-mean-square error in a change, were: density 3% low and 4% (32 cases, and 1 with no value); Young's modulus 14% low and 20% (32 cases); index 7% high and 11% (18 cases); dielectric constant κ 4% high and 24% (8 cases, and 2 with no value); Tauc gap 22% low and 29% (27 cases). Over amorphous materials of all sorts, they were 1% high and 2% for 50 bond lengths, and 1% high and 13% for 53 coordination numbers. Between like materials the Tauc gap did no better than predicting no change. There were too few cases to judge dielectric constant κ. No formation energy or thermal conductivity was compared. The check didn't have the cap on the spectrum, or our DFT code's relaxation, spectra and levels, so the errors with those are untested.", "properties": {"density": {"bar": "met", "least_change_taken_as_resolved": "10%"}, "Young's modulus": {"bar": "missed, with an error in a change of 20%, against a bar of 13% and 44% for predicting no change", "least_change_taken_as_resolved": "22%"}, "refractive index": {"bar": "missed, with an error in a change of 11%, against a bar of 3.5% and 22% for predicting no change", "least_change_taken_as_resolved": "13%"}, "mean bond length": {"bar": "missed, with an error in a change of 2.7% among films, against a bar of 2% and 22% for predicting no change", "least_change_taken_as_resolved": "4%"}, "mean coordination number": {"bar": "missed, with an error in a change of 13% (15% among films), against a bar of 10% and 69% for predicting no change", "least_change_taken_as_resolved": "17%"}}, "failed": {"Tauc gap, between like materials": "an error in a change of 29%, against a bar of 9% and 24% for predicting no change"}}, "density_g_per_cm3": {"mean": 4.343, "standard_error": 0.028, "cells": 6}, "youngs_modulus_gpa": null, "refractive_index": {"mean": 2.761, "standard_error": 0.023, "cells": 6}, "static_dielectric_constant": {"mean": 9.55, "standard_error": 0.165, "cells": 3}, "tauc_gap_ev": {"mean": 1.505, "standard_error": 0.053, "cells": 6}, "mean_coordination": {"mean": 2.26, "standard_error": 0.0, "cells": 6}, "mean_bond_length_angstrom": {"mean": 2.404, "standard_error": 0.001, "cells": 6}, "formation_energy_ev_per_atom": {"mean": 0.01, "standard_error": 0.002, "cells": 6}, "reuss_lower_bound_on_youngs_modulus_gpa": null, "neighbours": {"As": {"Se": {"number": 3.006, "median_distance_angstrom": 2.425}}, "Se": {"As": {"number": 1.056, "median_distance_angstrom": 2.425}, "Se": {"number": 0.937, "median_distance_angstrom": 2.357}}}, "spectrum": {"note": "Near and below the gap it includes the defect states that so fast a quench leaves. There one cell's transition can dominate, and so coarse a mesh can exaggerate it.", "photon_energy_ev": [0.5, 1.0, 1.5, 2.0, 2.5, 3.0, 3.5, 4.0, 4.5], "epsilon_2": [0.0, 0.303, 0.235, 1.645, 4.587, 6.995, 8.522, 9.015, 8.999]}, "each_cells_hse06_gap_between_levels_at_gamma_ev": [1.782, 1.973, 1.836, 1.436, 0.345, 1.593], "hse06_shift_of_the_spectrum_ev": 0.528, "each_cells_refractive_index": [2.677, 2.713, 2.766, 2.777, 2.809, 2.821], "notes_on_the_results": {"why_null": "Values of youngs_modulus_gpa and reuss_lower_bound_on_youngs_modulus_gpa that aren't known to be sound are left out.", "remarks": ["Cell 1 gave no response to a field. As VASP had left it, its gap in r²SCAN is under 0.25 eV, which is too narrow for a finite field.", "HSE06's highest filled and lowest empty levels at Γ may be a defect's.", "HSE06's shift is how much further apart it puts the six levels on each side of the gap, on average, than r²SCAN does.", "Tauc's line is fitted to the cells' mean r²SCAN spectrum of independent electrons, raised by HSE06's shift, where α is 100,000 to 400,000 cm⁻¹.", "The cells that have a spectrum have a mean density of 4.343 g/cm³.", "The index depends on the place and the shape of its cut. With a linear ramp from 0.2 eV below the cut to 0.2 eV above it, in place of the cap, it would be 2.764."]}, "run_times": ["melt and quench on a learned NEP in LAMMPS, and an anneal on PET-MAD-S 1.6, 6 runs (100 atoms): 706 to 1,619 s each on 4 vCPUs (AMD EPYC, Intel Xeon).", "r²SCAN+rVV10 relaxation in our DFT code, 6 runs (100 atoms): 105 to 269 s each on 8 vCPUs (AMD EPYC).", "r²SCAN optical spectrum and HSE06 levels in our DFT code, 6 runs (100 atoms): 139 to 407 s each on 16 vCPUs (AMD EPYC, Intel Xeon)."]}